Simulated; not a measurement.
{"formula": "Ba3Zr2O7", "space_group": "I4/mmm", "property": "point defect", "of": {"defect": "O vacancy", "site": ["O", "2b", 0, 0, 0.5]}, "method": {"name": "HSE06 supercell at one k-point, with the atoms held where r²SCAN left them after a search in PBEsol, and corrected for its size", "program": "VASP 6.6.1, with our DFT code for the band gap and the permittivities, and pydefect 0.10.1 for the correction", "known_error": "Seven anion vacancies' levels were 0.5 eV from measured ones on average."}, "notes": ["The remaining notes are on the crystal's structure and ground state.", "The gap in r²SCAN is typically 20 to 30% too narrow, by our tests."], "caution": "Some of these results are doubtful; see the notes after them.", "values": {"host_band_gap_eV": 4.68, "stable_charges": [2, 1, 0], "further_charges_may_be_stable": true, "transition_levels": [{"charges": "+2/+1", "above_valence_band_eV": 3.47, "below_conduction_band_eV": 1.22}, {"charges": "+1/0", "above_valence_band_eV": 4.36, "below_conduction_band_eV": 0.33}]}, "structure": {"cell": {"a": 4.204, "c": 21.853}, "sites": [["Ba", "2a", 0, 0, 0], ["Ba", "4e", 0, 0, 0.186], ["Zr", "4e", 0, 0, 0.4027], ["O", "2b", 0, 0, 0.5], ["O", "4e", 0, 0, 0.307], ["O", "8g", 0, 0.5, 0.0962]], "relaxed_in": "r²SCAN", "starting_structure": "a calculated one from the Materials Project"}, "ground_state": {"method": "r²SCAN", "program": "our DFT code", "energy_above_hull_meV_per_atom": 0, "magnetic_order": "none"}, "notes_on_the_results": {"notes": ["Charges from +2 to 0 were calculated, in a supercell of 108 atoms whose images lie 12.6 Å apart. There, at one mean-value k-point, away from Γ, VASP relaxed eight defect structures with PBEsol, and then, with r²SCAN, the best at each charge that the defect held. A relaxation stops, often at its first step in the second functional, once it is predicted to gain under 4 meV more in the first or 8 meV in the second, and that gain is counted. One that runs out of steps may have up to 50 meV left. The size correction (after Kumagai and Oba) uses a static permittivity of 24 to 45 by axis. Of three sites it is on the one that is lowest at a charge of +2, by 0.20 and 0.48 eV in PBEsol. Its other charges were started only there, and on another site its levels may differ.", "VASP then ran HSE06 on three of the defect's structures and on the perfect cell, with the atoms held. Those are the states that were stable in r²SCAN or might become so, and the hybrid hasn't tested any other charge. The valence-band top is the perfect cell's highest level, moved by r²SCAN's step from its k-point to the true top, and the gap of 4.7 eV is HSE06's by our DFT code.", "As the Fermi level rises through the gap, the defect's charge goes from +2 to +1, then 0. (+2/+1) lies 3.47 eV above the valence-band top and 1.22 eV below the conduction-band bottom. (+1/0) lies 4.36 eV above the valence-band top and 0.33 eV below the conduction-band bottom. No negative state was found to be stable in the gap.", "Counting from the valence-band top, the study from r²SCAN's energies, in the same gap, has (+2/+1) at 3.47 eV; (+1/0) at 4.40 eV.", "At a charge of +2, its 2 nearest Zr (at first 2.13 Å away) move about 0.2 Å outwards. At a charge of +1, with one unpaired electron and 37% of the atoms' spin on two Zr, its 2 nearest Zr (at first 2.13 Å away) move about 0.1 Å outwards. At a charge of 0, its 2 nearest Zr (at first 2.13 Å away) move about 0.05 Å outwards.", "No run was made at a negative charge, since the search stops where PBEsol shows no level of the defect's own for more electrons, so such a state isn't ruled out.", "HSE06 often makes so wide a gap too narrow, by a few tenths of an eV or, in the widest, by over 2 eV, so levels may lie further from one edge or both than is given, and one just inside the true gap may be missed."]}, "run_times": {"this_property": ["Our DFT code, r²SCAN single point (12 atoms, 64 k-points): 7 s on 4 vCPUs (Intel Xeon 6975P-C).", "Our DFT code, HSE06 single point with band energies (12 atoms, 25 k-points, bands at 5 k-points): 49 s on 16 vCPUs (AMD EPYC).", "Our DFT code, r²SCAN single point with band energies (12 atoms, 147 k-points, bands at 4 k-points): 11 s on 4 vCPUs (AMD EPYC).", "Our DFT code, r²SCAN DFPT Γ-point phonons, permittivity and Born charges with their ground state (12 atoms, 64 k-points, further k-points of its own for the field's response): 58 s on 4 vCPUs (AMD EPYC).", "pydefect, finite-size charge corrections, 9 runs: 2 to 3 s each on 4 vCPUs, summing to 21 s.", "Its runs, timed or not, include those on the perfect crystal, and the semilocal search for the defect's structures."]}}